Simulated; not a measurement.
{"formula": "Ba2In2O5", "space_group": "P4/mmm", "property": "refractive index and optical absorption", "method": {"name": "r²SCAN by independent particles, moved to HSE06's gap, without excitons, local fields, phonons or spin–orbit coupling", "program": "dft", "known_error": "In our tests on 54 crystals with direct gaps over 1.2 eV, it missed the refractive index measured below the gap by 3% on average, while Abbe numbers were about a quarter too high, and absorption near the edge was often only half the measured."}, "notes": ["The onsets share the error of HSE06's gap. In our tests on 31 oxides and halides of Zn, Cd, Ga, In, Ge, Sn or Sb, HSE06's gap was nearly always narrower than the measured one, by 0.55 eV on average.", "The remaining notes are on the crystal's structure and ground state.", "The gap of an oxide of Zn, Cd, In or tetravalent Sn in r²SCAN is often half the real one."], "caution": "The crystal's structure or ground state is in some doubt; see the notes after the results.", "values": {"refractive_index_at_long_wavelengths": 2.03, "electronic_permittivity": 4.12, "refractive_index_at_589_nm": 2.15, "refractive_index_at_589_nm_by_polarisation": {"across c": 2.2, "along c": 2.06}, "birefringence_at_long_wavelengths": 0.089, "birefringence_at_589_nm": 0.14, "abbe_number": null, "onset_of_direct_absorption_at_1_per_μm_eV": 2.33, "onset_above_band_gap_eV": 0.89, "onset_of_direct_absorption_at_10_per_μm_eV": 4.34, "direct_absorption_at_589_nm_per_μm": 0, "efficiency_of_an_ideal_solar_cell_0.5_μm_thick_by_direct_absorption_percent": 8.5}, "structure": {"cell": {"a": 4.212, "c": 8.351}, "sites": [["Ba", "1a", 0, 0, 0], ["Ba", "1b", 0, 0, 0.5], ["In", "2h", 0.5, 0.5, 0.2465], ["O", "1c", 0.5, 0.5, 0], ["O", "4i", 0, 0.5, 0.2838]], "relaxed_in": "r²SCAN", "starting_structure": "a calculated one from the Open Quantum Materials Database"}, "ground_state": {"method": "r²SCAN", "program": "dft", "energy_above_hull_meV_per_atom": 44, "magnetic_order": "none"}, "notes_on_the_results": {"notes": ["Every transition is moved up by 0.94 eV, which makes the least direct gap 2.31 eV, as in HSE06. The band gap in HSE06 is 1.45 eV, and without phonons nothing is absorbed between the two.", "The transition across r²SCAN's least direct gap, at Γ, is allowed: its Kane energy 2|p|²/m is 2.34 eV, as a mean over polarisations (3.5 across c and 0.00 along c). That is summed over the 2 transitions within about 0.03 eV of the lowest.", "Some polarisation reaches 1 per μm at 2.32 eV, and at 2.55 eV all of them do, a spread of 0.23 eV. By axis, it is first reached at 2.32 eV across c and 2.55 eV along c.", "Up to 9 eV, the mean ε₂, smoothed by 0.1 eV, has peaks of 1.2 at 3.3 eV, 2.0 at 5.4 eV and 4.7 at 7.7 eV.", "The mean index rises by 0.1341 from 656 to 486 nm, for an Abbe number of 8.6, which doesn't count, since the crystal absorbs at or near those wavelengths.", "Sunlight (AM1.5G) offers 31.0 mA/cm² above the band gap of 1.45 eV, of which a film 500 nm thick on a mirror, with no reflection at its front, absorbs 8.3 by direct transitions. With only the radiative loss of a perfect absorber with that gap, a film's efficiency would be 8.5%. With so indirect a gap a real film also absorbs with a phonon's help, as silicon does, and could be far more efficient.", "The remaining notes are on the crystal's structure and ground state.", "Another structure of this formula, one from the Materials Project in space group Ima2, lies 43 meV per atom below the crystal."]}, "run_times": {"this_property": ["HSE06 single point (9 atoms, 128 k-points): 12 s on 16 vCPUs (AMD EPYC).", "r²SCAN single point with independent-particle optics (9 atoms, 216 k-points, 79 bands, k·p interpolation between the k-points): 32 s on 4 vCPUs (AMD EPYC).", "r²SCAN single point with independent-particle optics (9 atoms, 216 k-points, 1 k-point for the optics, 23 empty bands): 9 s on 4 vCPUs (AMD EPYC).", "Together these used 5.9 vCPU-minutes."]}}